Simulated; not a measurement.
{"film": "amorphous Na₂Si₂O₅", "gas": "N₂", "method": "Plane-wave PAW DFT in VASP 6.6.1, at Γ, in fixed periodic cells with one neutral molecule or atom of the gas. The learned potential PET-MAD-S 1.6, with D3, proposed the sites and paths, and chose the optimiser's steps. Any structure here was then relaxed on r²SCAN+rVV10's own forces, with a cutoff of 400 eV and VASP's standard PAW datasets for most non-metals. Those settings also gave the vibrations, and leave multiple bonds such as N₂'s about 1% too long. Energies are single points at those structures, with more accurate datasets and a cutoff of 600 eV, in r²SCAN+rVV10, rev-vdW-DF2, PBE0-D3(BJ) and r²SCAN. The last lacks long-range dispersion, and any of them may prefer another site or path than the first's. Spin is assumed to be absent. Energies have no zero-point or thermal term, unless they say so.", "cells": "The film is modelled by 6 periodic cells, with no surface, which were chosen from 8 for a low energy, a wide gap and few dangling bonds. First the learned potential PET-MAD-S 1.6 quenched them from the melt at a median of about 70 K/ps, with springs to keep hot anions from pairing. r²SCAN, in an earlier build of our DFT code, then aged each by keeping whichever of over 100 local disturbances lowered it, and r²SCAN+rVV10 relaxed it to zero stress. This case tried 5 of them, with their atoms relaxed again in VASP.", "check_against_measurements": "This case has no verdict of its own. r²SCAN+rVV10's medians, with zero-point energy, were compared with measurements by marks that were set beforehand. For He, Ne, H₂, O₂, Ar and N₂ in plain, melt-quenched amorphous SiO₂ they're 0.07 eV from silica glass's heats of solution on average, and five bind too strongly. That passes the mark of 0.1 eV, but is 64% of their mean size, so it shows little more than that they're small. SiO₂ of ordinary density that was built by bond switching does the same.", "known_errors": "These are in r²SCAN+rVV10, with percentages of the values' mean size. A case's cells scatter by 0.12 eV (33%) on average, as a standard deviation, so a median of five is itself rough. In cells of 22 films, nearly all of light elements, eight k-points, relaxing at the final settings, or single points in a second code (our DFT code) each moved the value by at most 0.006 eV (under 2%) on average, as did eight copies of the cell with one molecule, in the learned potential. A harder search from another seed found a site more than 0.05 eV lower in 1 of 30 cells, by 0.38 eV (57% of that one).", "film_alone": {"atoms_in_a_cell": {"Na": 24, "O": 60, "Si": 24}, "density_g_per_cm3": 2.49, "median_gap_at_Γ_eV": {"r²SCAN+rVV10": 4.05, "rev-vdW-DF2": 3.43, "PBE0-D3(BJ)": 6.0, "r²SCAN": 4.17}}, "definitions": "A cell's energy of solution is that of moving one molecule or atom from the vacuum to the lowest site found in that cell, and is negative where it binds. The gas has to stay whole, with no new covalent bond, though it may bind to a metal's ion, and H₂O, NH₃, HF and H₂ to any cation. The potential relaxed it from dozens of starts in each cell, and r²SCAN+rVV10 from the lowest few of those. A real film also has rare sites that cells so small lack, which could hold the first of a gas more tightly. The gas's vibrations are harmonic, with the film held. One whose force constant is negative or under 0.05 eV/Å² is listed as soft, and is raised to that wherever it's used. The film's strain energy is that of its atoms as they stand, with the gas taken away, minus the relaxed film's. Two of the film's atoms count as bonded up to 0.33 Å beyond their covalent radii's sum, but not a metal to a metal, Si or Ge, nor two cations that only share an edge. A bond is listed as broken or made only if their distance also changes by more than 0.5 Å.", "cells_with_a_value": 5, "free_gas_in_r²SCAN+rVV10": {"bonds_Å": [1.111], "wavenumbers_per_cm": [2500]}, "median_energy_of_solution_eV": {"r²SCAN+rVV10": -0.1, "rev-vdW-DF2": 0.07, "PBE0-D3(BJ)": -0.03, "r²SCAN": 0.17}, "methods_with_dispersion_agree": {"on_the_sign": false, "spread_eV": 0.17, "as_a_percent_of_r²SCAN+rVV10's": 170}, "r²SCAN+rVV10's_median_with_the_gas's_zero-point_energy_eV": -0.05, "by_cell": {"cell 1": {"energy_above_the_free_gas_eV": {"r²SCAN+rVV10": 0.17, "rev-vdW-DF2": 0.41, "PBE0-D3(BJ)": 0.32, "r²SCAN": 0.44}, "r²SCAN+rVV10": {"zero-point_energy_above_the_free_gas's_eV": 0.05, "gas's_wavenumbers_per_cm": [110, 140, 170, 190, 240, 2470], "gas's_bonds_Å": [1.113], "nearest_contacts_Å": "N···Na 2.51, N···Na 2.61, N···O 2.64, N···O 2.74, N···O 2.77, N···Na 2.83", "gas's_Bader_charge": -0.08, "from_its_centre_to_the_untouched_film's_nearest_atom_Å": 1.07, "film's_largest_move_Å": "Na 2.49", "film's_strain_energy_eV": 0.22, "part_of_that_which_stays_once_the_film_is_relaxed_without_the_gas_eV": 0.04, "film's_bonds_changed": {"broken": {"Na–O": 4}, "made": {"Na–O": 3}}, "gas's_atoms_from_its_centre_Å": "N -0.28 -0.24 0.41; N 0.28 0.24 -0.41", "film's_atoms_within_4_Å_of_that_centre": "Na 1.74 -1.89 -0.75; O -0.61 -2.30 -1.36; O -1.20 2.32 -1.07; O 2.84 -0.14 0.58; Na -2.49 1.49 0.73; Na -1.29 -0.38 2.70; O 0.77 2.97 0.74; Na -0.94 1.05 -2.84; O -0.95 1.79 2.46; Na -2.06 -2.54 0.41; O 1.59 -1.18 2.65; Si 2.55 0.07 2.11; Si 0.49 2.41 2.29; O 1.72 1.38 2.57; O -2.53 -0.69 -2.27; Si -0.35 3.45 -0.37; O -3.17 -0.71 1.34; Na 3.10 1.59 -0.79; Si -1.81 -2.23 -2.41; O 0.67 -0.23 -3.71"}}, "cell 2": {"energy_above_the_free_gas_eV": {"r²SCAN+rVV10": -0.1, "rev-vdW-DF2": 0.07, "PBE0-D3(BJ)": -0.03, "r²SCAN": 0.17}, "r²SCAN+rVV10": {"zero-point_energy_above_the_free_gas's_eV": 0.05, "gas's_wavenumbers_per_cm": [90, 150, 150, 210, 220, 2510], "gas's_bonds_Å": [1.11], "nearest_contacts_Å": "N···Na 2.48, N···Na 2.52, N···O 2.66, N···O 2.79, N···O 2.82, N···O 2.85", "gas's_Bader_charge": -0.04, "from_its_centre_to_the_untouched_film's_nearest_atom_Å": 2.44, "film's_largest_move_Å": "O 0.24", "film's_strain_energy_eV": 0.09, "film's_bonds_changed": "none", "gas's_atoms_from_its_centre_Å": "N -0.47 0.27 0.14; N 0.47 -0.27 -0.14", "film's_atoms_within_4_Å_of_that_centre": "O 0.31 -1.40 2.26; O -1.40 0.34 -2.49; Na -1.62 2.45 0.36; O -0.25 2.54 -1.58; Na 2.66 -0.85 -1.23; O 2.16 1.29 -1.77; O -2.11 -2.11 1.55; Si 1.40 2.65 -1.65; Si -0.65 -2.69 2.05; O -0.80 2.39 2.47; O -0.09 -3.49 0.69; O 2.22 0.48 2.76; Si -1.41 2.00 -2.61; Si 1.15 -0.51 3.38; O 1.68 -2.97 -1.36; O -2.47 0.43 3.01; O 1.74 3.51 -0.24"}}, "cell 3": {"energy_above_the_free_gas_eV": {"r²SCAN+rVV10": -0.05, "rev-vdW-DF2": 0.12, "PBE0-D3(BJ)": 0.02, "r²SCAN": 0.21}, "r²SCAN+rVV10": {"zero-point_energy_above_the_free_gas's_eV": 0.04, "gas's_wavenumbers_per_cm": [60, 90, 150, 180, 230, 2470], "gas's_bonds_Å": [1.113], "nearest_contacts_Å": "N···Na 2.61, N···Na 2.62, N···O 2.70, N···O 2.75, N···O 2.80, N···O 3.02", "gas's_Bader_charge": -0.05, "from_its_centre_to_the_untouched_film's_nearest_atom_Å": 2.31, "film's_largest_move_Å": "O 0.56", "film's_strain_energy_eV": 0.1, "film's_bonds_changed": {"broken": {"Na–O": 1}}, "gas's_atoms_from_its_centre_Å": "N 0.37 0.24 0.33; N -0.37 -0.24 -0.33", "film's_atoms_within_4_Å_of_that_centre": "Na 1.44 -1.72 1.69; O -0.11 -2.87 0.43; O -1.78 1.70 -1.58; O 2.79 -0.41 -0.92; O -1.87 2.09 1.16; Na -2.67 -0.43 -1.58; Si -1.71 2.70 -0.37; O 1.04 -0.21 3.38; Si 0.88 -3.46 -0.64; Na -2.16 -2.73 1.08; O -0.35 3.64 -0.28; O 1.87 0.81 -3.10; Si 3.02 0.82 -2.00; O 1.20 2.40 2.62; O 2.40 -2.93 -0.10; O -3.25 -0.02 2.01; Na 0.00 2.07 -3.27; O 0.70 -3.16 -2.20; Si -2.72 1.48 2.40; Si 3.44 -1.86 -0.74"}}, "cell 4": {"energy_above_the_free_gas_eV": {"r²SCAN+rVV10": -0.33, "rev-vdW-DF2": -0.24, "PBE0-D3(BJ)": -0.29, "r²SCAN": -0.1}, "r²SCAN+rVV10": {"zero-point_energy_above_the_free_gas's_eV": 0.04, "gas's_wavenumbers_per_cm": [60, 100, 160, 170, 180, 2500], "gas's_bonds_Å": [1.111], "nearest_contacts_Å": "N···Na 2.46, N···Na 2.48, N···O 2.88, N···Na 2.92, N···O 3.04, N···O 3.11", "gas's_Bader_charge": -0.03, "from_its_centre_to_the_untouched_film's_nearest_atom_Å": 2.92, "film's_largest_move_Å": "Na 1.44", "film's_strain_energy_eV": 0.05, "film's_bonds_changed": {"broken": {"Na–O": 2}, "made": {"Na–O": 1}}, "gas's_atoms_from_its_centre_Å": "N -0.28 0.47 -0.10; N 0.28 -0.47 0.10", "film's_atoms_within_4_Å_of_that_centre": "Na 0.15 -2.88 0.67; Na -1.13 2.71 0.47; Na 1.71 1.72 -1.84; O 0.48 -1.76 -2.46; O -1.81 -2.28 1.38; O -3.12 -0.93 -0.63; O 0.58 2.31 2.33; O 0.06 0.69 -3.32; O 1.30 3.14 -0.14; Si -3.06 -1.46 0.92; O -3.24 -0.12 1.89; Na 1.87 0.69 3.26; Si 1.33 3.40 1.43; Si 0.47 -0.82 -3.84"}}, "cell 5": {"energy_above_the_free_gas_eV": {"r²SCAN+rVV10": -0.19, "rev-vdW-DF2": -0.04, "PBE0-D3(BJ)": -0.1, "r²SCAN": 0.09}, "r²SCAN+rVV10": {"zero-point_energy_above_the_free_gas's_eV": 0.05, "gas's_wavenumbers_per_cm": [80, 130, 170, 180, 230, 2490], "gas's_bonds_Å": [1.112], "nearest_contacts_Å": "N···Na 2.45, N···Na 2.49, N···O 2.70, N···O 2.94, N···O 2.94, N···O 3.01", "gas's_Bader_charge": -0.05, "from_its_centre_to_the_untouched_film's_nearest_atom_Å": 2.85, "film's_largest_move_Å": "O 0.14", "film's_strain_energy_eV": 0.05, "film's_bonds_changed": "none", "gas's_atoms_from_its_centre_Å": "N -0.05 0.55 -0.02; N 0.05 -0.55 0.02", "film's_atoms_within_4_Å_of_that_centre": "O -1.68 0.28 2.40; O 2.09 -1.54 -1.44; Na 0.25 -2.70 -1.23; Na -0.09 3.00 0.18; Na 2.92 0.29 0.76; O -2.98 -0.86 0.33; O 2.15 2.50 -0.07; O -1.89 -1.95 -1.88; Si -2.59 -0.95 1.90; O -2.35 2.31 -0.82; O 0.99 2.30 -2.43; O -1.66 -2.25 2.12; Na 0.41 -1.60 3.19; Si -3.19 -1.22 -1.24; O 2.50 -1.17 2.43; Si 2.39 2.30 -1.62; O -0.41 2.65 2.53; O -1.39 1.49 -3.08; Si -1.78 1.91 2.69; O 3.19 0.88 -1.85; O -0.32 -1.08 -3.69; Si 2.93 -0.64 -2.43; O 0.02 -3.79 0.97; Si -2.73 1.66 -2.26"}}}, "run_times": ["r²SCAN+rVV10 relaxation and vibrations of the free gas, in VASP (2 atoms): 443 s on 16 vCPUs (Intel Xeon).", "single points in r²SCAN+rVV10, then rev-vdW-DF2, then r²SCAN, then PBE0-D3(BJ), in VASP, 16 runs (2 to 110 atoms): 156 to 2,973 s each on 16 vCPUs (AMD EPYC, Intel Xeon).", "r²SCAN+rVV10 relaxation of the film alone, in VASP, 13 runs (108 atoms): 309 to 2,163 s each on 16 vCPUs (AMD EPYC, Intel Xeon).", "the search for sites and paths with the learned potential PET-MAD-S 1.6, 5 runs (110 atoms): 5,032 to 10,732 s each on 16 vCPUs (AMD EPYC, Intel Xeon).", "r²SCAN+rVV10 relaxation of the gas at a site, in VASP, 15 runs (110 atoms): 372 to 781 s each on 16 vCPUs (AMD EPYC, Intel Xeon).", "r²SCAN+rVV10 search for the saddle at a top, in VASP, 32 runs (110 atoms): 845 to 7,028 s each on 16 vCPUs (AMD EPYC, Intel Xeon).", "r²SCAN+rVV10 relaxations from both sides of the highest top, in VASP, 6 runs (110 atoms): 2,513 to 7,266 s each on 16 vCPUs (AMD EPYC, Intel Xeon).", "single points in r²SCAN+rVV10, in VASP, 10 runs (108 atoms): 248 to 558 s each on 16 vCPUs (AMD EPYC, Intel Xeon).", "r²SCAN+rVV10 vibrations of the gas in the held film, in VASP, 10 runs (110 atoms): 996 to 2,268 s each on 16 vCPUs (AMD EPYC, Intel Xeon)."]}